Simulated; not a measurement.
{"formula": "Sr3(PO4)2", "space_group": "R-3m", "property": "relaxed structure and ground state", "method": {"name": "vdW-DF2", "program": "VASP 6.6.1", "in_general": "The crystal is relaxed with density functional theory in VASP, a plane-wave PAW code, using vdW-DF2, a nonlocal van der Waals functional, with spin. DFT starts from a learned potential's guess (PET-MAD or PET-OMat) where that lies near the starting structure, and from the starting structure too where the guess goes far. A few collinear magnetic orders are tried wherever a moment survives, and the relaxation keeps the starting symmetry unless such an order lowers it. All this is at 0 K, for perfectly ordered crystals, without zero-point energy, spin–orbit coupling or a Hubbard U. VASP gives the energies, forces and stresses, and our own optimiser moves the atoms and the cell, with the stress corrected for the finite cutoff."}, "values": {"volume_Å3_per_atom": 13.64, "density_g_per_cm3": 4.24, "formation_energy_eV_per_atom": -3.085, "band_gap_eV": 5.28, "least_direct_gap_eV": 5.47, "magnetic_order": "none"}, "structure": {"cell": {"a": 5.519, "c": 20.168}, "sites": [["Sr", "3a", 0, 0, 0], ["Sr", "6c", 0, 0, 0.2068], ["P", "6c", 0, 0, 0.4064], ["O", "6c", 0, 0, 0.3294], ["O", "18h", 0.1551, 0.8449, 0.5673]], "relaxed_in": "vdW-DF2", "starting_structure": "a measured one from the Crystallography Open Database", "before_relaxation": {"space_group": "R-3m", "cell": {"a": 5.388, "c": 19.786}, "sites": [["Sr", "3a", 0, 0, 0], ["Sr", "6c", 0, 0, 0.2067], ["P", "6c", 0, 0, 0.4065], ["O", "6c", 0, 0, 0.3284], ["O", "18h", 0.1562, 0.8438, 0.5669]]}}, "measured": ["Measured at 300 K: a = 5.388 Å and c = 19.786 Å (Ji et al., The Journal of Physical Chemistry C, 2015; COD 1529463). The relaxed volume is 7.0% larger. In the measured cell, the relaxed fractional coordinates put every atom within 0.02 Å of its measured place."], "notes_on_the_results": {"notes": ["Relaxed Sr₃(PO₄)₂: space group R-3m, 13 atoms in the primitive cell, 13.64 Å³ per atom, 4.24 g/cm³", "Neighbours: Sr1 has 12 O (6 at 2.63 and 6 at 3.19 Å). Sr2 has 10 O (1 at 2.47, 3 at 2.76 and 6 at 2.82 Å). P has 4 O (1 at 1.55 and 3 at 1.58 Å). O1 has 1 P at 1.55 Å and 4 Sr (1 at 2.47 and 3 at 3.19 Å). O2 has 1 P at 1.58 Å and 4 Sr (1 at 2.63, 1 at 2.76 and 2 at 2.82 Å). The shortest Sr–P distance is 3.36 Å and Sr–Sr 3.57 Å.", "Formation energy: −3.085 eV per atom, from fcc Sr (space group Fm-3m), black P (space group Cmce; measured enthalpies usually start from red P or else from white P, which lies higher) and O₂ molecules.", "Magnetism: no moments survive from a start with parallel spins.", "Band gap (vdW-DF2): 5.28 eV, indirect, from the zone-boundary point k = (0, 0, 1.5) to Γ. The least direct gap is 5.47 eV, at Γ. Here k is in the reciprocal axes of the conventional cell."]}, "run_times": {"this_calculation": ["VASP, vdW-DF2 single point, 2 runs (13 atoms): 51 s (128 k-points) and 94 s (36 k-points, spin-polarised, light settings) on 16 vCPUs.", "The learned potential PET-OMat, finite-difference Hessian to precondition DFT's relaxation (13 atoms): 14 s on 4 vCPUs (AMD EPYC).", "VASP, vdW-DF2 relaxation (13 atoms, 36 k-points, 5 steps): 1.9 min on 16 vCPUs (AMD EPYC).", "VASP, vdW-DF2 single point with band energies (13 atoms, 4×4×4 k-mesh, bands at 67 k-points): 83 s on 16 vCPUs (AMD EPYC).", "Together these used 92 vCPU-minutes."]}}